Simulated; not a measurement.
{"formula": "V2Ni9Sn", "space_group": "P4/mmm", "property": "magnetic moments under pressure", "method": {"name": "r²SCAN, from cells of slightly less and more volume with the shape and atoms relaxed, at 0 K", "program": "dft", "known_error": "In our tests of r²SCAN on three strongly magnetic metals, the net moment's fall with pressure was within 12% of the measured one in two of them, but three times too small in YFe₂, and in 29 crystals whose d ln m/d ln V was 1 or more, another meta-GGA found no magnetic order in half, and typically differed by a factor of two in the rest."}, "notes": ["The values leave out spin–orbit coupling.", "The remaining notes are on the crystal's structure and ground state.", "r²SCAN can give a metal moments that are too large, or that the real one lacks, and can choose the wrong order."], "caution": "The crystal's structure or ground state is in some doubt; see the notes after the results.", "values": {"log_moment_slope_with_log_volume": 2.75, "hydrostatic_bulk_modulus_GPa": 212}, "structure": {"cell": {"a": 3.58, "c": 10.734}, "sites": [["V", "2g", 0, 0, 0.3362], ["Ni", "1c", 0.5, 0.5, 0], ["Ni", "2e", 0, 0.5, 0.5], ["Ni", "2h", 0.5, 0.5, 0.3404], ["Ni", "4i", 0, 0.5, 0.1819], ["Sn", "1a", 0, 0, 0]], "relaxed_in": "r²SCAN", "starting_structure": "a calculated one from the Alexandria database"}, "ground_state": {"method": "r²SCAN", "program": "dft", "energy_above_hull_meV_per_atom": 34, "magnetic_order": "ferromagnetic", "kind_of_order_is_decided_in_this_method": false}, "notes_on_the_results": {"notes": ["With 2% less and more volume (steps of 0.02 in ln V), and the shape and atoms relaxed, in the same magnetic order, the pressure changes by +4.45 and −4.03 GPa, which is a bulk modulus of 212 GPa. Each 1% of volume changes a by 0.32% and c by 0.36%.", "The integral of the spin density's size, which is 0.19 μB per atom, changes by −5.26% when squeezed and by +5.72% when stretched, so d ln m/d ln V is 2.75. The net moment changes by −0.032 and +0.029 μB per formula unit.", "The remaining notes are on the crystal's structure and ground state.", "The magnetic order is undecided, since the lowest states are too close to rank with confidence."]}, "run_times": {"this_property": ["r²SCAN relaxation in a fixed cell, 7 runs (12 atoms, 600 k-points, spin-polarised): from 26 s (1 step) to 45 s (3 steps) on 16 vCPUs, summing to 3.8 min."]}}